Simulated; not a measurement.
{"formula": "LaCeHgO2", "space_group": "I4mm", "property": "magnetic ground state among collinear orders", "method": {"name": "r²SCAN", "program": "dft", "known_error": "On compounds of Ce, Yb and the actinides in our tests, it told rightly whether a magnet has a net moment or is an antiferromagnet in 29 of 41, and gave moments to 30 of 43 that have no magnetic order. Its competing phases and elements may have used any of our builds. Put on one zero, their energies agreed within 0.13 meV per atom in nine of ten, but about one magnetic run in fifty ended in another state."}, "notes": ["The moments are spins alone, and a site's is that within a sphere whose radius is about 0.4 of its atom's shortest bond.", "The values with spin–orbit coupling rest on a further run, with no atom moved and the spins started along c. All the others leave it out. A small change in Ce's spin doesn't show that the coupling matters little.", "The polarisation is averaged over about 0.1 eV.", "r²SCAN leaves the 4f electron of trivalent Ce at the Fermi level, which can make an insulator a metal. A partly filled 4f shell has several states in r²SCAN, and a calculation can end in one that is up to 0.1 eV per atom above the lowest.", "Without a U, r²SCAN can turn an insulating oxide or halide with moments into a metal.", "r²SCAN can give a metal moments that are too large, or that the real one lacks, and can choose the wrong order.", "The moment on Ce is the spin alone, without the orbital moment, which opposes the spin and is usually larger."], "caution": "Some of these results are doubtful; see the notes after them.", "values": {"magnetic_order": "ferromagnetic", "kind_of_order_is_decided_in_this_method": false, "net_moment_μB_per_formula_unit": 1.29, "magnetisation_T": 0.14, "site_moments_μB": {"Ce": 0.88, "Hg": 0.08}, "spin_polarisation_at_fermi_level_percent": 38, "with_spin_orbit": {"sizes_of_spin_moments_μB": {"Ce": 0.85}, "net_spin_moment_μB_per_formula_unit": 1.2}, "without_it_on_the_same_k_points": {"sizes_of_spin_moments_μB": {"Ce": 0.88}, "net_spin_moment_μB_per_formula_unit": 1.46}, "list_of_orders": [{"order": "spins opposed in none of the Ce–Ce pairs at 4.12 Å and all at 7.05 Å", "energy_meV_per_magnetic_atom": -38}, {"order": "spins opposed in half of the Ce–Ce pairs at 4.12 Å and half at 7.05 Å", "energy_meV_per_magnetic_atom": -2.8}, {"order": "parallel spins", "energy_meV_per_magnetic_atom": 0}, {"order": "spins opposed in all of the Ce–Ce pairs at 4.12 Å and half at 7.05 Å", "energy_meV_per_magnetic_atom": 17.7}]}, "structure": {"cell": {"a": 4.118, "c": 12.841}, "sites": [["La", "2a", 0, 0, 0], ["Ce", "2a", 0, 0, 0.3182], ["Hg", "2a", 0, 0, 0.6564], ["O", "4b", 0, 0.5, 0.4038]], "relaxed_in": "r²SCAN", "starting_structure": "a calculated one from the Alexandria database"}, "ground_state": {"method": "r²SCAN", "program": "dft", "energy_above_hull_meV_per_atom": 0}, "notes_on_the_results": {"notes": ["By their coarse meshes of k-points, the list's energies can be several meV off.", "The magnetic order is undecided, since the states that were compared may fill their orbitals differently. The values are for the one that ends lowest.", "This is the lowest state found from five collinear starts. The list's distances and energies, per Ce, are from rougher runs with fewer k-points, on the structure relaxed from parallel spins. With the two compared states relaxed and with the full k-points, the best other state lies 9.6 meV per Ce higher. The list leaves out the state without moments, which lies at +221.", "The rougher runs and the final ones disagree by far more than their k-points explain, so they probably reached different fillings of the orbitals. So the differences from parallel spins in the list aren't couplings of the spins, and the order is in doubt."]}}